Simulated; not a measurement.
{"formula": "Sc2V4Ga3N3", "space_group": "C2/c", "property": "electric field gradients and quadrupole couplings", "method": {"name": "r²SCAN", "program": "dft", "known_error": "In our tests on 74 crystals, none a known magnet or with a U, 83 quadrupole couplings lay typically 10% from the measured ones, but small ones can be far off, and in four salts with nearly degenerate d orbitals Fe's Mössbauer splittings were mostly 1.6 to 3 times too large."}, "notes": ["The gradients are for atoms at rest. Vzz is the tensor's principal value of largest size. A coupling is the size of eQVzz/h, for the isotope's tabulated quadrupole moment Q (Stone, IAEA, INDC(NDS)-0833, 2021). A site's number counts its element's sites in the structure's order.", "The gradients are those of the magnetic state, whose order, uneven filling of the orbitals or slight distortion can give a site a gradient or an asymmetry that the structure's symmetry forbids. Where it makes a site's atoms differ, the largest is given. An NQR line leaves out the hyperfine field of that order, which would split it."], "caution": "The crystal's structure or ground state is in some doubt; see the notes after the results.", "values": {"sites": {"Sc": {"Vzz_1e21_V_per_m2": 0.91, "asymmetry": 0.06, "isotope": "45Sc", "quadrupole_coupling_size_MHz": 4.86, "highest_NQR_line_MHz": 1.04}, "V1": {"Vzz_1e21_V_per_m2": -1.48, "asymmetry": 0.43, "isotope": "51V", "quadrupole_coupling_size_MHz": 1.86, "highest_NQR_line_MHz": 0.391}, "V2": {"Vzz_1e21_V_per_m2": -1.47, "asymmetry": 0.47, "isotope": "51V", "quadrupole_coupling_size_MHz": 1.85, "highest_NQR_line_MHz": 0.387}, "Ga1": {"Vzz_1e21_V_per_m2": -11.9, "asymmetry": 0.25, "Vzz_axis": "at 90° to its shortest bond (to Ga)", "isotope": "69Ga", "quadrupole_coupling_size_MHz": 49.0, "highest_NQR_line_MHz": 24.8}, "Ga2": {"Vzz_1e21_V_per_m2": -12.0, "asymmetry": 0.21, "Vzz_axis": "at 90° to its shortest bond (to Ga)", "isotope": "69Ga", "quadrupole_coupling_size_MHz": 49.7, "highest_NQR_line_MHz": 25.0}, "N1": {"Vzz_1e21_V_per_m2": 0.76, "asymmetry": 0.42, "isotope": "14N", "quadrupole_coupling_size_MHz": 0.378, "highest_NQR_line_MHz": 0.323}, "N2": {"Vzz_1e21_V_per_m2": 0.31, "asymmetry": 0.06, "isotope": "14N", "quadrupole_coupling_size_MHz": 0.154, "highest_NQR_line_MHz": 0.118}}}, "structure": {"cell": {"a": 9.073, "b": 5.262, "c": 13.145, "beta": 103.28}, "sites": [["Sc", "8f", 0.0437, 0.0801, 0.8915], ["V", "8f", 0.109, 0.4154, 0.075], ["V", "8f", 0.2256, 0.4192, 0.4247], ["Ga", "4e", 0, 0.459, 0.25], ["Ga", "8f", 0.2304, 0.1479, 0.2506], ["N", "4c", 0.25, 0.25, 0], ["N", "8f", 0.0818, 0.2448, 0.4998]], "relaxed_in": "r²SCAN", "starting_structure": "a calculated one from the Open Quantum Materials Database"}, "ground_state": {"method": "r²SCAN", "program": "dft", "energy_above_hull_meV_per_atom": 25, "magnetic_order": "antiferromagnetic"}, "notes_on_the_results": {"notes": ["By Löwdin's projections, Ga1's p orbital along the axis of Vzz holds 1.08 electrons, and the two across it 0.75 each on average; Ga2's p orbital along the axis of Vzz holds 1.08 electrons, and the two across it 0.75 each on average. These counts move charge from anions to cations, so they compare only between sites with like neighbours, and to about 0.03 electron. In our tests such counts followed large changes of a gradient, but not always those of about 10%.", "At Sc, V1, V2, N1 and N2, a coarser mesh of k-points may change the gradient by up to a quarter, or by 0.04 × 10²¹ V/m² where it is small.", "The remaining notes are on the crystal's structure and ground state.", "Only some starts reach its moments, and DFT often gives such a metal moments that the real one lacks, so this one's may not be real."]}, "run_times": {"this_property": ["r²SCAN single point with electric field gradients, 2 runs (24 atoms, spin-polarised): 3.2 min (288 k-points) and 7.0 min (676 k-points) on 16 vCPUs (AMD EPYC).", "r²SCAN single point (24 atoms, 288 k-points, spin-polarised): 3.8 min on 16 vCPUs (AMD EPYC).", "Together these used 3.7 vCPU-hours."]}}